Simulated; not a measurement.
{"formula": "YAg2In", "space_group": "P6_3/mmc", "property": "Bader charges", "method": {"name": "r²SCAN, with Bader's analysis of the density", "program": "our DFT code", "known_error": "In our tests on over 100 crystals, our DFT code's and VASP's mean charges of an element differed by 0.01 e in the median, and by about 0.3 e at most, in perchlorates, where our DFT code's match a calculation with all the electrons."}, "notes": ["A Bader charge is not an oxidation state: in a salt it's usually smaller, and in an alloy it also counts how the atoms share the space.", "Our own script averages the atoms' charges, and gives any maximum of the density on a bond between two like atoms of a non-metal or metalloid to those atoms.", "Electrons between the atoms, as in an electride, count as an atom's unless the density has a maximum there."], "values": {"mean_charges_e": {"Y": 1.72, "Ag": -0.83, "In": -0.05}, "mean_basin_volumes_Å3": {"Y": 16.6, "Ag": 23.3, "In": 24.4}}, "structure": {"cell": {"a": 4.753, "c": 8.966}, "sites": [["Y", "2c", "1/3", "2/3", 0.25], ["Ag", "4f", "1/3", "2/3", 0.5911], ["In", "2a", 0, 0, 0]], "relaxed_in": "r²SCAN", "starting_structure": "a calculated one from the Open Quantum Materials Database"}, "ground_state": {"method": "r²SCAN", "program": "our DFT code", "energy_above_hull_meV_per_atom": 38, "magnetic_order": "none"}, "notes_on_the_results": {"notes": ["The remaining notes are on the crystal's structure and ground state.", "The crystal lies 38 meV per atom above another structure of this formula, a measured one (COD 1509655) in space group Fm-3m."]}, "run_times": {"this_property": ["Our DFT code, r²SCAN single point with Bader charges (8 atoms, 726 k-points): 21 s on 4 vCPUs (AMD EPYC)."]}}